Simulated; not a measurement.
{"formula": "Sc3TiC2S2", "space_group": "P3m1", "property": "electric field gradients and quadrupole couplings", "method": {"name": "r²SCAN", "program": "dft", "known_error": "In our tests on 74 crystals, 83 quadrupole couplings of various elements lay typically 10% from the measured ones, and within 25% four times in five, though small ones can be far off."}, "notes": ["The gradients are for atoms at rest. Vzz is the tensor's principal value of largest size. A coupling is the size of eQVzz/h, for the isotope's tabulated quadrupole moment Q (Stone, IAEA, INDC(NDS)-0833, 2021). A site's number counts its element's sites in the structure's order."], "caution": "Some of these results are doubtful; see the notes after them.", "values": {"sites": {"Sc1": {"Vzz_1e21_V_per_m2": -0.13, "asymmetry": 0.0, "Vzz_axis": "along c", "isotope": "45Sc", "quadrupole_coupling_size_MHz": 0.704, "highest_NQR_line_MHz": 0.151}, "Sc2": {"Vzz_1e21_V_per_m2": -0.07, "asymmetry": 0.0, "Vzz_axis": "along c", "isotope": "45Sc", "quadrupole_coupling_size_MHz": 0.367, "highest_NQR_line_MHz": 0.079}, "Sc3": {"Vzz_1e21_V_per_m2": 0.6, "asymmetry": 0.0, "Vzz_axis": "along c", "isotope": "45Sc", "quadrupole_coupling_size_MHz": 3.2, "highest_NQR_line_MHz": 0.685}, "Ti": {"Vzz_1e21_V_per_m2": -0.28, "asymmetry": 0.0, "isotope": "49Ti", "quadrupole_coupling_size_MHz": 1.66, "highest_NQR_line_MHz": 0.357}, "C1": {"Vzz_1e21_V_per_m2": 0.48, "asymmetry": 0.0}, "C2": {"Vzz_1e21_V_per_m2": 0.21, "asymmetry": 0.0}, "S1": {"Vzz_1e21_V_per_m2": 1.2, "asymmetry": 0.0, "isotope": "33S", "quadrupole_coupling_size_MHz": 2.01, "highest_NQR_line_MHz": 1.0}, "S2": {"Vzz_1e21_V_per_m2": 2.72, "asymmetry": 0.0, "isotope": "33S", "quadrupole_coupling_size_MHz": 4.56, "highest_NQR_line_MHz": 2.28}}}, "structure": {"cell": {"a": 3.377, "c": 11.766}, "sites": [["Sc", "1a", 0, 0, 0], ["Sc", "1a", 0, 0, 0.2994], ["Sc", "1b", "1/3", "2/3", 0.5076], ["Ti", "1b", "1/3", "2/3", 0.8006], ["C", "1c", "2/3", "1/3", 0.4051], ["C", "1c", "2/3", "1/3", 0.8908], ["S", "1a", 0, 0, 0.6624], ["S", "1b", "1/3", "2/3", 0.1485]], "relaxed_in": "r²SCAN", "starting_structure": "a calculated one from the Open Quantum Materials Database"}, "ground_state": {"method": "r²SCAN", "program": "dft", "energy_above_hull_meV_per_atom": 98, "magnetic_order": "none"}, "notes_on_the_results": {"notes": ["At Ti, C1, C2, S1 and S2, a coarser mesh of k-points may change the gradient by up to a quarter, or by 0.04 × 10²¹ V/m² where it is small."]}, "run_times": {"this_property": ["r²SCAN single point with electric field gradients, 2 runs (8 atoms): 14 s (1,800 k-points) and 15 s (4,032 k-points) on 16 vCPUs (AMD EPYC)."]}}